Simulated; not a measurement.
{"material": "amorphous Ge₄₀Te₅₃S₇", "nominal_atomic_percent": {"Ge": 40.0, "S": 7.0, "Te": 53.0}, "how_its_cells_were_made": "A learned potential (a NEP) cooled 6 melts of about 100 atoms (starting temperature 1200 K) at 0.7 to 2.1 K/ps, under 0.3 GPa, and another, PET-MAD, annealed them. VASP, in r²SCAN+rVV10 without spin, then relaxed each glass's atoms and volume at 0 K. The melts were cooled under a load, which was chosen to bring six trial glasses near their measured densities. So fast a quench leaves more disorder than a real glass has, and the composition may really crystallise or unmix.", "cell": "Number 1 of 6. One cell's values scatter about the glass's.", "atoms_in_the_cell": {"Ge": 40, "S": 7, "Te": 53}, "structure": {"method": "A learned potential's quench, last relaxed in r²SCAN+rVV10 by our DFT code.", "cubic_cell_side_angstrom": 14.768, "positions_angstrom": {"Ge": [[14.41, 7.31, 0.54], [3.68, 13.74, 4.63], [10.61, 0.34, 2.29], [6.93, 13.58, 3.05], [10.09, 2.5, 13.32], [11.88, 5.11, 5.41], [14.3, 3.27, 6.89], [13.48, 14.51, 14.15], [8.12, 9.54, 0.64], [9.77, 13.66, 13.77], [7.2, 4.17, 5.55], [7.19, 5.41, 8.9], [5.37, 12.66, 6.18], [12.34, 9.56, 5.35], [13.87, 1.38, 1.29], [6.23, 12.07, 12.34], [7.76, 13.2, 8.9], [4.05, 2.71, 2.88], [5.53, 3.95, 1.1], [3.73, 2.03, 12.32], [11.03, 1.0, 6.46], [10.27, 11.42, 7.3], [3.42, 10.26, 0.13], [2.32, 6.41, 2.9], [13.13, 12.89, 4.31], [5.19, 7.21, 0.03], [2.61, 13.35, 13.13], [3.88, 9.59, 4.94], [3.78, 5.84, 6.55], [7.64, 6.07, 2.9], [4.38, 5.04, 10.42], [10.03, 3.98, 8.35], [12.05, 8.8, 12.51], [3.02, 13.31, 10.73], [11.05, 5.29, 11.83], [3.66, 2.55, 6.6], [14.63, 11.28, 11.28], [13.93, 7.51, 11.49], [0.05, 1.34, 5.11], [5.97, 8.05, 4.9]], "S": [[13.99, 5.44, 6.46], [3.03, 4.12, 11.95], [6.19, 14.19, 7.59], [5.49, 6.11, 3.73], [3.87, 5.44, 0.46], [5.55, 3.69, 9.12], [8.58, 4.2, 3.6]], "Te": [[9.21, 14.49, 4.36], [10.32, 13.87, 8.41], [0.32, 14.13, 2.68], [12.12, 2.33, 3.02], [7.98, 12.27, 0.95], [0.88, 3.28, 0.9], [13.38, 14.13, 6.63], [0.46, 6.12, 13.21], [0.7, 13.07, 9.57], [4.88, 12.97, 14.42], [0.65, 9.1, 10.09], [7.68, 6.18, 0.23], [12.24, 2.46, 8.52], [5.54, 9.25, 1.66], [7.0, 11.43, 4.65], [11.93, 7.39, 3.92], [6.16, 6.75, 11.07], [2.32, 5.95, 8.89], [10.06, 6.21, 7.09], [3.71, 10.93, 7.18], [3.29, 0.17, 2.27], [8.83, 1.1, 0.53], [3.97, 8.51, 12.93], [8.42, 2.3, 7.2], [11.73, 0.63, 12.31], [8.03, 10.67, 8.48], [11.78, 13.11, 0.98], [4.14, 0.78, 10.04], [1.42, 8.78, 1.68], [12.97, 5.58, 10.05], [2.02, 7.71, 5.42], [9.87, 7.64, 11.69], [2.98, 11.53, 3.34], [2.16, 0.15, 6.5], [4.65, 11.29, 10.42], [12.19, 8.69, 0.34], [7.61, 14.12, 11.35], [8.5, 8.25, 4.14], [14.53, 10.67, 4.59], [5.81, 1.88, 4.69], [2.17, 3.61, 4.54], [1.53, 0.96, 13.37], [12.08, 9.68, 7.94], [0.88, 11.46, 13.72], [12.01, 11.26, 11.63], [1.49, 3.29, 8.7], [11.56, 4.47, 14.27], [9.18, 3.65, 10.85], [10.64, 11.48, 4.58], [14.45, 5.39, 2.44], [5.72, 7.55, 7.5], [7.82, 10.03, 12.73], [5.8, 2.11, 13.85]]}}, "density": {"method": "The volume that VASP's r²SCAN+rVV10 gave after the learned potential's quench.", "known_error": "It was about 4% under the measured density in 32 chalcogenide glasses and films.", "g_per_cm3": 5.1}, "thermal_conductivity": {"method": "Calculated by the harmonic theory of Allen and Feldman, in r²SCAN+rVV10 without spin, by our plane-wave PAW DFT code. That relaxed the cell's atoms again at its volume, to 0.003 eV/Å, and found its force constants by perturbation theory, at 300 eV and Γ. They were interpolated to 4×4×4 wavevectors. The long-ranged forces of the Born charges are left out in this cell, where the filled and empty levels at that k-point, which may be a defect's, lie within 0.5 eV, and the levels there are smeared by 0.05 eV. A mode's diffusivity sums its couplings to the others by the heat flux, and we gave that sum's delta function a Gaussian's standard deviation of 0.34 meV, which is four spacings of the lower half of the modes. The modes have Bose–Einstein statistics, and the structure is frozen at every temperature. Anharmonicity, the long free paths of sound waves, any electrons' heat and a film's interfaces are left out.", "known_error": "It usually reads low, and it failed its check on changes. For about 35 chalcogenide glasses and films at room temperature, it gave a median of about 0.75 of the measured value, and 0.6 to 1.15 for eight in ten. Most bulk selenides read about 0.7, as did Ge₂Sb₂Te₅, the best-measured film, while one laboratory's films and two Te-rich glasses mostly read high. It followed the changes among bulk Ge–Ga–Se glasses, but among like tellurides it did worse than assuming none. Other temperatures are unchecked, and many such glasses soften or crystallise below 600 K.", "at_300_k_w_per_m_k": 0.133, "along_x_y_and_z_at_300_k_w_per_m_k": [0.132, 0.149, 0.119], "by_temperature_w_per_m_k": {"100 K": 0.124, "150 K": 0.129, "200 K": 0.132, "250 K": 0.133, "300 K": 0.133, "400 K": 0.134, "500 K": 0.134, "600 K": 0.134}}, "notes_on_the_results": {"remarks": ["1 of the 6 melts showed Bragg peaks at first, and ended amorphous only when cooled again, faster."]}, "run_times": ["r²SCAN+rVV10 relaxation, perturbation theory and Allen–Feldman sums in our DFT code (100 atoms): 1,004 s on 16 vCPUs (AMD EPYC)."]}